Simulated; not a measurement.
{"formula": "Cs3Cr2Br7", "space_group": "I4/mmm", "property": "relaxed structure and formation energy", "method": {"name": "r²SCAN+U+rVV10 (U = 1 eV on Cr)", "program": "dft", "known_error": "On oxides and halides with a U in our tests, it missed measured formation enthalpies by 0.03 eV per atom and volumes by 2% on average. Its competing phases and elements may have used any of our builds. Put on one zero, their energies agreed within 0.13 meV per atom in nine of ten, but about one magnetic run in fifty ended in another state."}, "notes": ["A learned potential took the relaxation's first steps, and DFT finished it. No distortion of lower symmetry was looked for, except any that an order of spins or orbitals brings, so the crystal may be unstable against one.", "The hull is built from a list of measured and predicted phases of these elements, in the same method. Most of those were relaxed by a learned potential and then loosely by DFT, which in a few left the potential's cell as it was.", "The energies of the metals with a U, and of O₂, F₂ and Cl₂, each have a shift that is fitted to measured formation enthalpies.", "The states at the Fermi level are averaged over about 0.1 eV.", "A label such as Cs1 counts that element's sites, in the structure's order.", "The formation energy is relative to bcc Cs, Cr's fitted energy and solid Br₂.", "Our list of phases has no other structure of this formula, so none was compared.", "r²SCAN+U+rVV10 can choose the wrong magnetic order, or give one to a crystal that really has none."], "caution": "Some of these results are doubtful; see the notes after them.", "structure": {"cell": {"a": 5.327, "c": 27.876}, "sites": [["Cs", "2a", 0, 0, 0], ["Cs", "4e", 0, 0, 0.1821], ["Cr", "4e", 0, 0, 0.4049], ["Br", "2b", 0, 0, 0.5], ["Br", "4e", 0, 0, 0.3111], ["Br", "8g", 0, 0.5, 0.0934]], "relaxed_in": "r²SCAN+U+rVV10 (U = 1 eV on Cr)", "before_relaxation": {"source": "a calculated one from the Alexandria database", "space_group": "I4/mmm", "cell": {"a": 5.411, "c": 28.398}, "sites": [["Cs", "2a", 0, 0, 0], ["Cs", "4e", 0, 0, 0.1816], ["Cr", "4e", 0, 0, 0.4056], ["Br", "2b", 0, 0, 0.5], ["Br", "4e", 0, 0, 0.3133], ["Br", "8g", 0, 0.5, 0.0932]]}}, "values": {"formation_energy_eV_per_atom": -1.537, "energy_above_hull_meV_per_atom": 19, "band_gap_eV": 0.0, "states_at_fermi_level_per_eV_per_atom": 0.21, "unenhanced_sommerfeld_coefficient_mJ_per_K2_per_mol_of_atoms": 0.5, "density_g_per_cm3": 4.46, "volume_Å3_per_atom": 32.96, "magnetic_order": "ferromagnetic", "kind_of_order_is_decided_in_this_method": false, "net_moment_μB_per_formula_unit": 8.0, "dimensions_of_bonding": 3, "is_polar": false, "nearest_neighbours_Å": {"Cr–Br": 2.61, "Cs–Br": 3.6}, "neighbours": {"Cs1": "12 Br (8 at 3.72 and 4 at 3.77 Å) [CsBr₁₂ cuboctahedron]", "Cs2": "9 Br (1 at 3.60, 4 at 3.63 and 4 at 3.77 Å)", "Cr": "6 Br (1 at 2.61, 1 at 2.65 and 4 at 2.66 Å) [CrBr₆ octahedron]", "Br1": "2 Cr at 2.65 Å (180° apart) and 4 Cs at 3.77 Å", "Br2": "1 Cr at 2.61 Å and 5 Cs (1 at 3.60 and 4 at 3.77 Å)", "Br3": "2 Cr at 2.66 Å (178° apart) and 4 Cs (2 at 3.63 and 2 at 3.72 Å)"}, "lowest_mixture_of_other_formulas": [{"formula": "CsCrBr3", "space_group": "C2/c", "share_of_atoms": 0.833, "formation_energy_eV_per_atom": -1.456, "structure_is_from": "the Materials Project"}, {"formula": "CsBr", "space_group": "Pm-3m", "share_of_atoms": 0.167, "formation_energy_eV_per_atom": -2.06, "structure_is_from": "the Materials Project"}], "energy_above_that_mixture_meV_per_atom": 19}, "notes_on_the_results": {"notes": ["Through its 6 Br, Cr shares corners with 5 Cr (Cr–Br–Cr 178 to 180°). That count leaves out Cs.", "The magnetic order is undecided, since the lowest states are too close to rank with confidence.", "The Cr ions lie on a symmetry axis and, by a rough count from the net moment, may have their d level partly filled, and no run started from a Jahn–Teller distortion that alternates from ion to ion. So r²SCAN+U+rVV10 could have missed a gap that needs such a distortion, or an order of the orbitals or charges.", "Occupations of the d shells' natural orbitals, out of 1 for each spin, with U = 1 eV on Cr: Cr, majority 0.99 × 3, 0.71, 0.63 and minority 0.12, 0.11, 0.04 × 3.", "The electrons with a U may settle in several states, and this is the lowest that a search found in this cell.", "Its electrons could fill whole bands, but these overlap the next by at least 1.72 eV.", "The crystal comes out as a metal with its U, which suits insulators: a U favours moments, and an order of charges or orbitals that would open a gap can be missed."]}, "run_times": {"relaxation_and_ground_state": ["The learned potential PET-OMat, first guess at the structure, which DFT may not use (12 atoms): 8 s on 4 vCPUs (Intel Xeon).", "r²SCAN+U+rVV10 single point, 4 runs (12 atoms, 25 k-points, spin-polarised): from 10 s (light settings) to 37 s on 4 vCPUs (Intel Xeon), summing to 86 s.", "r²SCAN+U+rVV10 single point, 15 runs (spin-polarised): from 7 s (24 atoms, 50 k-points, light settings) to 3.9 min (48 atoms, 128 k-points, light settings) on 16 vCPUs, summing to 12 min.", "r²SCAN+U+rVV10 search for the lowest filling of the orbitals, 2 runs (12 atoms, 9 k-points, spin-polarised, light settings): 19 s to 2.5 min each on 4 vCPUs (Intel Xeon).", "r²SCAN+U+rVV10 relaxation, 2 runs (spin-polarised): 19 s (12 atoms, 100 k-points, 5 steps) and 9.0 min (48 atoms, 40 k-points, 8 steps) on 16 vCPUs (Intel Xeon).", "r²SCAN+U+rVV10 single point with band energies, 3 runs (12 atoms, 256 k-points, spin-polarised): from 8 s (bands at 10 k-points) to 30 s (bands at 17 k-points) on 16 vCPUs, summing to 53 s.", "Together these used 6.1 vCPU-hours."]}}